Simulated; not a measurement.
{"subject": "Segregation of Ni in place of Al to the Σ3 (111)[1-10] symmetric tilt boundary of IrAl (CsCl type)", "series": ["Guests in place of Al at the Σ3 (111)[1-10] symmetric tilt boundary of IrAl (CsCl type), in which the guest changes", "Ni in place of Al at the grain boundaries of IrAl (CsCl type), in which the boundary changes"], "method": "Plane-wave PAW r²SCAN, at a cutoff of 570 eV, with no spin–orbit coupling, zero-point energy or entropy. The periodic cell has 128 sites and one guest for every 0.62 nm² of the boundary, 8.5 Å from its images. Its size is fixed, and its second boundary, whose atoms are held, is 14.5 Å away. The learned potential PET-MAD proposed forms at the boundary from 24 starts. r²SCAN relaxed 3 of those forms, mostly the likeliest to be lowest. The perfect crystal, in a cell of 128 sites, was searched likewise. Throughout, the perfect crystal included, the guest replaces one Al atom. It may prefer another sort of site, which isn't compared here. A guest beside a vacancy wasn't tried, and a large one may lie lower there. Relaxations ran to 0.015 eV/Å, looser than the program's default, on 6 k-points with a Gaussian smearing of 0.25 eV. Each energy is a single point on 32 k-points, at a smearing of 0.15 eV, with a search for lower electronic states, extrapolated to no smearing. In those the program solves a few k-points and interpolates to the rest, which isn't its default, and the search's trials take a coarser mesh. The other cells' meshes are about as dense. The other methods are such single points on r²SCAN's lowest structures, scaled to their own volume of IrAl: PBEsol (360 eV, lengths × 0.9984) and RPBE (360 eV, lengths × 1.0128). Neighbours are an element's atoms up to 1.25 times as far as its nearest. A segregation energy is a form's energy less that of the guest's lowest form in the perfect crystal, so a negative one means that the boundary binds it. Whether the guest would dissolve or precipitate isn't tested.", "known_errors": "In our tests on 6 cases in conducting compounds, twice the area moved the lowest segregation energy by 0.03 eV on average (3% of the mean size, and at most 0.05 eV), and the change in the work of separation by 0.02 eV on average (2% of the mean size, and at most 0.03 eV). Harder searches on other potentials found a form over 0.05 eV lower, in the bulk or at the boundary, in 1 of 20 random cases, and on the faces in 1 of 20. The wider cells were of NiAl, RuAl and TiN, the searches were in those, ZrN and TaN, and neither had a silicide or an antisite. Perfect IrAl is barely stable against vacancies, and in r²SCAN slightly unstable. ", "lab_check": "Too few measurements could be compared to pass or fail our segregation energies in conducting compounds. Against the only one, a loosely measured free energy in NiAl, r²SCAN bound the guest too strongly, by 438% of the measured size.", "clean_boundary": {"method": "r²SCAN", "crystal": "CsCl type", "sigma": 3, "disorientation_deg": 60.0, "energy_J_m2": 1.556, "excess_volume_A": 0.63, "work_of_separation_J_m2": 3.53, "roomiest_hole_radius_A": 2.11, "roomiest_hole_radius_in_the_bulk_A": 1.67, "repeat_in_coincidence_cells": 1, "found_by": "A search of 949 trials on interatomic potentials, ranked by the learned PET-MAD, varied the grains' slide, the boundary's number of atoms and its repeat, at the crystal's composition. r²SCAN relaxed the lowest candidates, and this is the lowest of those that ended soundly, or the simplest that ties with it."}, "in_the_perfect_crystal": [{"form": "in place of Al", "r²SCAN": {"site_without_the_guest": {"neighbours": "8 Ir at a mean 2.59 Å and 6 Al at a mean 2.99 Å", "Voronoi_volume_A3": 13.4}, "guest_to_neighbours_A": {"Ir": [2.61, 2.61, 2.61, 2.61, 2.61, 2.61, 2.61, 2.61], "Al": [2.95, 2.95, 2.95, 2.95, 2.95, 2.95]}, "guest_Voronoi_volume_A3": 13.5, "largest_move_of_the_host_A": 0.04, "guest_Bader_charge_e": 0.29, "guest_Hirshfeld_moment_muB": 0.75}, "PBEsol": {"guest_Hirshfeld_moment_muB": 0.0}, "RPBE": {"guest_Hirshfeld_moment_muB": 0.01}}], "at_the_boundary": [{"form": "off its site, 0.2 Å from the plane, with one Al site (the tightest) left empty 1.7 Å away", "such_places_per_nm2": 12.88, "r²SCAN": {"site_without_the_guest": {"neighbours": "7 Ir at a mean 2.61 Å and 6 Al at a mean 3.09 Å", "Voronoi_volume_A3": 15.2}, "guest_off_that_site_A": 1.72, "guest_to_neighbours_A": {"Al": [2.36, 2.53, 2.53, 2.53], "Ir": [2.67, 2.67, 2.67, 2.83, 2.83, 2.83]}, "guest_Voronoi_volume_A3": 14.9, "largest_move_of_the_host_A": 0.15, "guest_Bader_charge_e": -0.59, "guest_Hirshfeld_moment_muB": 0.0, "segregation_energy_eV": 0.51}, "PBEsol": {"guest_Hirshfeld_moment_muB": 0.0}, "RPBE": {"guest_Hirshfeld_moment_muB": 0.0}}, {"form": "in place of Al, on the plane (the roomiest site)", "such_places_per_nm2": 6.44, "r²SCAN": {"site_without_the_guest": {"neighbours": "8 Ir at a mean 2.81 Å and 6 Al at a mean 3.13 Å", "Voronoi_volume_A3": 17.4}, "guest_to_neighbours_A": {"Ir": [2.76, 2.76, 2.77, 2.77, 2.77, 2.77, 2.93, 2.93], "Al": [3.1, 3.1, 3.1, 3.1, 3.11, 3.11]}, "guest_Voronoi_volume_A3": 17.2, "largest_move_of_the_host_A": 0.05, "guest_Bader_charge_e": 0.41, "guest_Hirshfeld_moment_muB": 1.02, "segregation_energy_eV": 0.68}}], "lowest_form": {"segregation_energy_eV": {"r²SCAN": 0.51, "PBEsol": 0.59, "RPBE": 0.45}, "agreement": "The methods agree on the sign. In r²SCAN, PBEsol and RPBE the guest prefers the bulk. They span 0.14 eV, or 24% of the largest."}, "cohesion": {"method": "The cell is parted at the weakest cut that was found for the clean boundary (others may be as weak) by 13 Å of vacuum, with a dipole correction, and relaxed. The change in the work of separation is the guest's energy on the faces less that in its lowest form at the boundary (Rice and Wang's measure), so a positive one strengthens it and a negative one embrittles it. This is ideal brittle parting, with no plasticity, and it matters only as far as the guest gathers there. r²SCAN relaxed 3 of the potential's forms on the faces.", "lab_check": "Too few measurements could be compared to pass or fail our changes to cohesion in conducting compounds. r²SCAN had the right sign for 0 of 2 guests that mechanical tests find to strengthen NiAl's boundaries, or for 2 of 2 with the guest left where the cut finds it. No other compound was checked.", "doubts": ["Some of these results are doubtful; see the notes after them."], "with_the_guest_in_its_lowest_form_on_or_just_under_either_face": {"form": "in place of Al, 1.3 Å beneath the outermost plane of a face that ends in Al", "r²SCAN": {"site_without_the_guest": {"neighbours": "7 Ir at a mean 2.64 Å and 6 Al at a mean 2.97 Å", "Voronoi_volume_A3": 15.3}, "guest_to_neighbours_A": {"Ir": [2.5, 2.5, 2.5, 2.75, 2.75, 2.75, 2.92], "Al": [2.72, 2.72, 2.72, 3.17, 3.17, 3.17]}, "guest_Voronoi_volume_A3": 15.4, "largest_move_of_the_host_A": 0.07, "guest_Bader_charge_e": 0.21, "guest_Hirshfeld_moment_muB": 0.7, "change_in_work_function_eV": -0.13, "segregation_energy_eV": 0.44}, "PBEsol": {"guest_Hirshfeld_moment_muB": 0.0}, "RPBE": {"guest_Hirshfeld_moment_muB": 0.0}, "change_in_work_of_separation_eV_per_guest": {"r²SCAN": -0.07, "PBEsol": -0.12, "RPBE": -0.06}, "at_this_coverage": {"r²SCAN": {"J_m2": -0.02, "percent_of_the_clean_work": -0.5}}, "agreement": "The methods agree on the sign. In r²SCAN, PBEsol and RPBE it lowers the work of separation of the boundary. They span 0.06 eV, or 50% of the largest."}, "with_the_guest_left_where_that_cut_finds_it": "the same form", "notes_on_the_results": {"doubts": ["So its faces are metastable, and the value of a guest that disturbs them is unsure by up to about 0.3 eV."]}}, "structure": {"about": "The lowest form at the boundary, relaxed in r²SCAN, in Å, from the guest outwards. The boundary is normal to z.", "cell": [[8.467, 0.0, 0.0], [4.234, 7.333, 0.0], [0.0, 0.0, 28.918]], "atoms": "Ni 0.00 0.00 0.00; Al 0.00 0.00 2.36; Al 0.01 -2.52 0.17; Al -2.18 1.27 0.17; Al 2.19 1.26 0.17; Ir -2.12 -1.22 -1.06; Ir 2.12 -1.22 -1.06; Ir 0.00 2.45 -1.06; Ir -2.07 -1.20 1.51; Ir 0.00 2.40 1.51; Ir 2.08 -1.20 1.51; Ir 0.00 -2.43 -2.72; Ir -2.11 1.22 -2.72; Ir 2.11 1.22 -2.72; Ir -2.12 1.22 3.23; Ir 0.00 -2.45 3.23; Ir 2.12 1.22 3.23; Al -2.09 -1.20 -3.54; Al 2.09 -1.20 -3.54; Al 0.00 2.41 -3.54; Ir 0.00 0.00 -4.42; Al -2.13 -3.66 -1.76; Al -4.23 -0.01 -1.76; Al -2.12 -1.23 4.01; Al 0.00 2.45 4.01; Al 2.12 -1.23 4.01; Al -4.23 -0.01 2.17; Al -2.13 -3.66 2.17; Al -4.23 -2.44 0.09; Ir 0.00 0.00 4.93; Ir 4.23 2.45 -1.05; Ir 4.24 2.44 1.56; Ir -4.23 -2.44 -2.75; Al 0.00 -2.44 -5.23; Al -2.11 1.22 -5.23; Al 2.11 1.22 -5.23; Ir -4.23 -2.44 3.16; Al 4.23 2.45 -3.53; Ir -2.12 -3.66 -4.43; Ir -4.23 -0.01 -4.43; Al 2.12 1.22 5.74; Al -2.12 1.22 5.74; Al 0.00 -2.45 5.74; Al 4.23 2.44 4.04; Ir -4.23 -0.01 4.90; Ir -2.12 -3.66 4.90; Ir 2.12 -1.22 -6.14; Ir -2.12 -1.22 -6.14; Ir 0.00 2.45 -6.14; Al 0.00 0.00 -6.96; Ir 0.00 2.44 6.62; Ir 2.12 -1.22 6.62; Ir -2.12 -1.22 6.62; Al -4.23 -2.44 -5.25; Al 0.00 0.00 7.49; Al -4.23 -2.44 5.71; Al -6.34 -3.66 -1.76; Al -6.34 -3.66 2.17; Ir 4.23 2.45 -6.13; Al 4.23 0.00 -6.99; Al 2.12 3.67 -6.99; Ir 0.00 -2.44 -7.84; Ir 2.11 1.22 -7.84; Ir -2.12 1.22 -7.84; Ir 4.23 2.44 6.62; Ir -6.34 -3.66 -4.43; Al -4.23 0.00 7.47; Al -2.12 -3.67 7.47; Ir 2.12 1.22 8.33; Ir -2.12 1.22 8.33; Ir 0.00 -2.45 8.33; Ir -6.34 -3.66 4.90; Al 2.11 -1.22 -8.72; Al 0.00 2.44 -8.72; Al -2.12 -1.22 -8.72; Ir -4.23 -2.44 -7.85; Al 0.00 2.44 9.21; Al 2.12 -1.22 9.21; Al -2.12 -1.22 9.21; Ir 0.00 0.00 -9.55; Ir -4.23 -2.45 8.32; Al 4.23 2.44 -8.72; Ir 0.00 0.00 10.04; Al 6.35 3.67 -6.99; Al 4.23 2.44 9.21; Ir 4.23 0.00 -9.56; Ir 2.12 3.67 -9.56; Al -6.35 -3.67 7.47; Al 2.11 1.22 -10.43; Al 0.00 -2.44 -10.43; Al -2.12 1.22 -10.43; Ir 2.11 3.66 10.04; Ir 4.23 0.00 10.04; Al 2.11 1.22 10.92; Al -2.12 1.22 10.92; Al 0.00 -2.45 10.92; Ir 2.11 -1.22 -11.25; Ir 0.00 2.44 -11.25; Ir -2.12 -1.22 -11.25; Al -4.24 -2.44 -10.43; Al -4.24 -2.45 10.92; Ir 2.11 -1.22 11.73; Ir 0.00 2.44 11.73; Ir -2.12 -1.22 11.73; Ir 6.35 3.67 -9.56; Al 0.00 0.00 -12.26; Ir 4.23 2.44 -11.25; Ir 6.35 3.66 10.04; Ir 4.23 2.44 11.73; Al 0.00 0.00 12.74; Al 4.23 0.00 -12.26; Al 2.11 3.66 -12.26; Ir 2.11 1.22 -12.93; Ir 0.00 -2.45 -12.93; Ir -2.12 1.22 -12.93; Al 4.23 0.00 12.74; Al 2.11 3.66 12.74; Ir 2.11 1.22 13.41; Ir 0.00 -2.45 13.41; Ir -2.12 1.22 13.41; Ir -4.24 -2.45 -12.93; Ir -4.24 -2.45 13.41; Al 6.35 3.66 -12.26; Al 0.00 2.44 -14.22; Al 2.11 -1.22 -14.22; Al -2.12 -1.22 -14.22; Al 6.35 3.66 12.74; Al 4.23 2.44 -14.22"}, "run_times": ["relaxations with the learned potential PET-MAD, which propose the guest's sites, 3 runs (128 atoms): 44 to 71 s each on 16 vCPUs (AMD EPYC).", "r²SCAN relaxation, 4 runs (128 atoms): 139 to 579 s each on 8 vCPUs (AMD EPYC, Intel Xeon).", "r²SCAN single point, with a search for lower electronic states, in the DFT code, 2 runs (128 atoms): 34 to 38 s each on one H200.", "r²SCAN single point, with a search for lower electronic states, in the DFT code (128 atoms): 891 s on 16 vCPUs (Intel Xeon).", "PBEsol stresses of the perfect crystal, for its lattice, in the DFT code (2 atoms): 8 s on 16 vCPUs (AMD EPYC).", "PBEsol single point, with a search for lower electronic states, in the DFT code, 3 runs (128 atoms): 130 to 278 s each on 16 vCPUs (AMD EPYC).", "RPBE stresses of the perfect crystal, for its lattice, in the DFT code (2 atoms): 8 s on 16 vCPUs (AMD EPYC).", "RPBE single point, with a search for lower electronic states, in the DFT code, 3 runs (128 atoms): 102 to 355 s each on 16 vCPUs (AMD EPYC, Intel Xeon 6975P-C).", "r²SCAN relaxation, 3 runs (128 atoms): 310 to 642 s each on 16 vCPUs (AMD EPYC, Intel Xeon).", "r²SCAN single point, with a search for lower electronic states, in the DFT code, 4 runs (128 atoms): 32 to 120 s each on one H100.", "PBEsol single point, with a search for lower electronic states, in the DFT code, 2 runs (128 atoms): 21 to 25 s each on one H100.", "RPBE single point, with a search for lower electronic states, in the DFT code, 2 runs (128 atoms): 20 to 27 s each on one H100.", "r²SCAN relaxation, 5 runs (128 atoms): 13 to 25 s each on one H100.", "PBEsol single point, with a search for lower electronic states, in the DFT code (128 atoms): 21 s on one H200.", "RPBE single point, with a search for lower electronic states, in the DFT code (128 atoms): 21 s on one H200."]}